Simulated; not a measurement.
{"formula": "CrV3O8", "space_group": "Cm", "property": "electric field gradients and quadrupole couplings", "method": {"name": "r²SCAN+U (U = 1 eV on Cr and 1 eV on V)", "program": "dft", "known_error": "In our tests on 74 crystals, none a known magnet or with a U, 83 quadrupole couplings lay typically 10% from the measured ones, but small ones can be far off, and in four salts with nearly degenerate d orbitals Fe's Mössbauer splittings were mostly 1.6 to 3 times too large."}, "notes": ["The gradients are for atoms at rest. Vzz is the tensor's principal value of largest size. A coupling is the size of eQVzz/h, for the isotope's tabulated quadrupole moment Q (Stone, IAEA, INDC(NDS)-0833, 2021). A site's number counts its element's sites in the structure's order.", "The gradients are those of the magnetic state, whose order, uneven filling of the orbitals or slight distortion can give a site a gradient or an asymmetry that the structure's symmetry forbids. Where it makes a site's atoms differ, the largest is given. An NQR line leaves out the hyperfine field of that order, which would split it.", "The remaining notes are on the crystal's structure and ground state.", "In our tests on oxides, the gap in r²SCAN with a U missed measured ones by 0.5 eV on average, and was about as often too wide as too narrow.", "r²SCAN+U can choose the wrong magnetic order, or give one to a crystal that really has none."], "caution": "Some of these results are doubtful; see the notes after them.", "values": {"sites": {"Cr": {"Vzz_1e21_V_per_m2": 3.2, "asymmetry": 0.59, "isotope": "53Cr", "quadrupole_coupling_size_MHz": 11.6, "highest_NQR_line_MHz": 6.13}, "V1": {"Vzz_1e21_V_per_m2": 2.92, "asymmetry": 0.55, "Vzz_axis": "along c", "isotope": "51V", "quadrupole_coupling_size_MHz": 3.67, "highest_NQR_line_MHz": 0.762}, "V2": {"Vzz_1e21_V_per_m2": -3.05, "asymmetry": 0.63, "Vzz_axis": "along b", "isotope": "51V", "quadrupole_coupling_size_MHz": 3.84, "highest_NQR_line_MHz": 0.788}, "V3": {"Vzz_1e21_V_per_m2": 3.95, "asymmetry": 0.28, "Vzz_axis": "towards a neighbouring O", "isotope": "51V", "quadrupole_coupling_size_MHz": 4.96, "highest_NQR_line_MHz": 1.05}, "O1": {"Vzz_1e21_V_per_m2": 1.76, "asymmetry": 0.03, "isotope": "17O", "quadrupole_coupling_size_MHz": 1.09, "highest_NQR_line_MHz": 0.327}, "O2": {"Vzz_1e21_V_per_m2": 2.26, "asymmetry": 0.54, "isotope": "17O", "quadrupole_coupling_size_MHz": 1.4, "highest_NQR_line_MHz": 0.399}, "O3": {"Vzz_1e21_V_per_m2": 1.73, "asymmetry": 0.74, "isotope": "17O", "quadrupole_coupling_size_MHz": 1.07, "highest_NQR_line_MHz": 0.296}, "O4": {"Vzz_1e21_V_per_m2": 1.39, "asymmetry": 0.71, "isotope": "17O", "quadrupole_coupling_size_MHz": 0.86, "highest_NQR_line_MHz": 0.239}, "O5": {"Vzz_1e21_V_per_m2": 2.78, "asymmetry": 0.48, "isotope": "17O", "quadrupole_coupling_size_MHz": 1.72, "highest_NQR_line_MHz": 0.496}, "O6": {"Vzz_1e21_V_per_m2": -5.05, "asymmetry": 0.92, "isotope": "17O", "quadrupole_coupling_size_MHz": 3.12, "highest_NQR_line_MHz": 0.837}, "O7": {"Vzz_1e21_V_per_m2": -5.58, "asymmetry": 0.62, "isotope": "17O", "quadrupole_coupling_size_MHz": 3.46, "highest_NQR_line_MHz": 0.973}, "O8": {"Vzz_1e21_V_per_m2": -2.23, "asymmetry": 0.76, "isotope": "17O", "quadrupole_coupling_size_MHz": 1.38, "highest_NQR_line_MHz": 0.379}}}, "structure": {"cell": {"a": 11.92, "b": 3.757, "c": 6.352, "beta": 106.76}, "sites": [["Cr", "2a", 0, 0, 0], ["V", "2a", 0.1068, 0, 0.5846], ["V", "2a", 0.3041, 0, 0.0112], ["V", "2a", 0.4109, 0, 0.5981], ["O", "2a", 0.0682, 0, 0.3146], ["O", "2a", 0.157, 0, 0.9638], ["O", "2a", 0.2633, 0, 0.6785], ["O", "2a", 0.3503, 0, 0.3265], ["O", "2a", 0.4652, 0, 0.9557], ["O", "2a", 0.5754, 0, 0.62], ["O", "2a", 0.841, 0, 0.0206], ["O", "2a", 0.9512, 0, 0.6654]], "relaxed_in": "r²SCAN+U (U = 1 eV on Cr and 1 eV on V)", "starting_structure": "a calculated one from the Alexandria database"}, "ground_state": {"method": "r²SCAN+U", "program": "dft", "energy_above_hull_meV_per_atom": 28, "magnetic_order": "ferromagnetic"}, "notes_on_the_results": {"notes": ["By Löwdin's projections, V1's d orbitals hold 3.20 electrons, and dxy + dx²−y² − (dxz + dyz)/2 − dz² is +0.09, with z along the axis of Vzz; V2's d orbitals hold 3.16 electrons, and dxy + dx²−y² − (dxz + dyz)/2 − dz² is −0.22, with z along the axis of Vzz; V3's d orbitals hold 3.20 electrons, and dxy + dx²−y² − (dxz + dyz)/2 − dz² is +0.38, with z along the axis of Vzz. These counts move charge from anions to cations, so they compare only between sites with like neighbours, and to about 0.03 electron. A positive imbalance makes Vzz more positive, but uneven p orbitals, which aren't counted, often outweigh it.", "Where the asymmetry is near 1, Vzz's sign and axis say little.", "The remaining notes are on the crystal's structure and ground state.", "Learned potentials relaxed some other structures of this formula and put them higher, and DFT didn't calculate them, so one may still be lower.", "The electrons with a U may settle in several states, and this is the lowest that a search found in this cell."]}, "run_times": {"this_property": ["r²SCAN+U single point with electric field gradients (12 atoms, 288 k-points, spin-polarised): 34 s on 16 vCPUs (AMD EPYC).", "r²SCAN+U single point (12 atoms, 288 k-points, spin-polarised): 38 s on 16 vCPUs (AMD EPYC).", "Together these used 19 vCPU-minutes."]}}